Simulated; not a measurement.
{"formula": "AsPS3", "space_group": "Ima2", "property": "orbital make-up of the electronic states", "method": {"name": "r²SCAN+rVV10, with Löwdin's projections of the states", "program": "our DFT code", "known_error": "In our tests on 61 crystals, our DFT code and VASP agreed within 0.05 eV on a centre and 1 point on a share nine times in ten, but another choice of orbitals often changes a share by 10 to 60% of itself, and typically moves a centre by 0.1 eV, or by 0.3 for an early metal's d and 0.7 for a metal's p."}, "notes": ["Our DFT code projects the states on free atoms' orbitals, made orthogonal by Löwdin's method, and our own script averages over energy, so counts and shares are approximate.", "A shell's centre is the mean energy of the middle 80% of its filled states, over all its element's atoms, and its marks are the means around their 10% and 90% points. Its count includes its share of the bonds, so a formally empty shell has one too.", "Energies are from the valence-band top, and states are counted down to −17 eV. A shell may have gaps between its marks, so its centre is a mean and needn't be a level. Weight in a distant band can pull a mark far out, and the centre too.", "The shares of the highest filled and the lowest empty state are means over any states that are degenerate with them. Those within 0.3 eV can differ, since a flatter band nearby can outweigh that state.", "The rest of the states lies in shells that aren't named, such as most elements' outer s, or in no orbital, as between the atoms.", "The remaining notes are on the crystal's structure and ground state.", "The gap in r²SCAN+rVV10 is typically 20 to 30% too narrow, by our tests."], "values": {"filled_shells": {"As 4s": {"electrons_per_atom": 1.8, "centre_eV": -10.04, "lower_mark_eV": -15.2, "upper_mark_eV": -2.5}, "As 4p": {"electrons_per_atom": 2.7, "centre_eV": null, "lower_mark_eV": null, "upper_mark_eV": -0.9}, "P 3p": {"electrons_per_atom": 2.9, "centre_eV": null, "lower_mark_eV": null, "upper_mark_eV": -2.6}, "S 3p": {"electrons_per_atom": 4.4, "centre_eV": -2.7, "lower_mark_eV": -6.7, "upper_mark_eV": -0.6}}, "shares_within_0.3_eV_of_the_valence_band_top_percent": {"S 3p": 68, "As 4p": 17, "P 3p": 6, "As 4s": 5, "the rest": 5}, "shares_within_0.3_eV_of_the_conduction_band_bottom_percent": {"As 4p": 36, "S 3p": 35, "P 3p": 11, "As 4s": 1, "the rest": 18}, "shares_of_the_highest_filled_state_percent": {"S 3p": 72, "As 4p": 14, "As 4s": 7, "P 3p": 2, "the rest": 5}, "shares_of_the_lowest_empty_state_percent": {"S 3p": 38, "As 4p": 31, "P 3p": 4, "As 4s": 2, "the rest": 25}}, "structure": {"cell": {"a": 13.107, "b": 6.995, "c": 7.409}, "sites": [["As", "4b", 0.25, 0.0749, 0], ["P", "4b", 0.25, 0.0968, 0.4075], ["S", "4b", 0.25, 0.6023, 0.0879], ["S", "8c", 0.1278, 0.095, 0.2215]], "relaxed_in": "r²SCAN+rVV10", "starting_structure": "a calculated one from the Alexandria database"}, "ground_state": {"method": "r²SCAN+rVV10", "program": "our DFT code", "energy_above_hull_meV_per_atom": 155, "magnetic_order": "none"}, "notes_on_the_results": {"notes": ["Part of As 4p lies far down, among the s bands, which pull its lower mark down to −10.8 eV, and can pull its centre too, which comes out at −4.07 eV, so neither is given as a value.", "Part of P 3p lies far down, among the s bands, which pull its lower mark down to −13.6 eV, and can pull its centre too, which comes out at −6.87 eV, so neither is given as a value."]}, "run_times": {"this_property": ["Our DFT code, r²SCAN+rVV10 single point with density of states (10 atoms, 4×4×4 k-mesh, 9×9×9 k-mesh for the density of states): 19 s on 16 vCPUs (AMD EPYC)."]}}